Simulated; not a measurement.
{"formula": "ErVO4", "space_group": "I4_1/amd", "property": "Seebeck coefficient against doping and temperature", "of": {"carriers": "holes"}, "method": {"name": "Boltzmann equation at a constant relaxation time, on r²SCAN's bands with spin–orbit coupling", "program": "VASP 6.6.1 and BoltzTraP2 26.3.1", "known_error": "In our only tests with gaps over 1 eV in r²SCAN, on three oxides and TiCoSb, whose gaps reach 2.2 eV, it fell short of all 14 measured coefficients, typically by a third."}, "notes": ["The bands are VASP's, with its own PAW files, since our DFT code can't give spin–orbit coupling with the PAW files that we made to hold 4f in the core. So their gap without the coupling can differ from the ground state's.", "BoltzTraP2 interpolated the bands from 112 k-points that symmetry leaves distinct, and misses further points near the edges by about 1 meV.", "Each mass is that of one parabolic band with as many holes and the same conductivity or Seebeck coefficient.", "The values without an axis are for grains of all orientations side by side.", "While one sign of carrier conducts, the coefficient depends on how the relaxation time changes with energy, and not on its length. The second set of values has scattering in proportion to the density of states, which in doped crystals missed measurements by more, nearly always falling short, and sometimes had the wrong sign.", "Doping only moves the Fermi level in the static crystal's bands, which is crude at 10²¹ per cm³. Phonon drag and polarons are left out, and whether the crystal can be so doped or so heated isn't calculated.", "The remaining notes are on the crystal's structure and ground state.", "Er is calculated as trivalent, with its 4f electrons held in the core, so their moment and levels are left out. Its PAW file is pslibrary's, regenerated with an added f projector that was set by agreement with VASP.", "The gap in r²SCAN is usually too narrow, but the 4f levels that are left out, above all Pr's and Tb's, can really lie inside a wide gap, and make the real one narrower still."], "caution": "Some of these results are doubtful; see the notes after them.", "structure": {"origin_choice": 2, "cell": {"a": 7.06, "c": 6.233}, "sites": [["Er", "4a", 0, 0.75, 0.125], ["V", "4b", 0, 0.25, 0.375], ["O", "16h", 0, 0.0646, 0.1996]], "relaxed_in": "r²SCAN", "starting_structure": "a measured one from the Crystallography Open Database"}, "values": {"net_doping_per_cm3": [1e+18, 1e+19, 1e+20, 1e+21], "seebeck_coefficient_microvolt_per_K": {"300 K": [716, 518, 321, 142], "600 K": [819, 621, 423, 234], "900 K": [872, 674, 476, 281]}, "seebeck_coefficient_with_scattering_by_density_of_states_microvolt_per_K": {"300 K": [671, 473, 277, 97], "600 K": [756, 558, 361, 173], "900 K": [816, 617, 420, 229]}, "seebeck_coefficient_by_axis_microvolt_per_K": {"a": {"300 K": [707, 508, 312, 134], "600 K": [809, 611, 413, 226], "900 K": [866, 667, 470, 276]}, "c": {"300 K": [753, 555, 357, 168], "600 K": [846, 648, 450, 255], "900 K": [888, 689, 491, 293]}}, "conductivity_over_relaxation_time_1e18_per_ohm_m_s": {"300 K": [0.0069, 0.069, 0.69, 6.9], "600 K": [0.0068, 0.068, 0.68, 6.8], "900 K": [0.0066, 0.066, 0.66, 6.6]}, "conductivity_over_relaxation_time_by_axis_1e18_per_ohm_m_s": {"a": {"300 K": [0.0082, 0.082, 0.81, 7.8], "600 K": [0.0075, 0.075, 0.75, 7.3], "900 K": [0.007, 0.07, 0.7, 6.9]}, "c": {"300 K": [0.0042, 0.042, 0.43, 5.1], "600 K": [0.0054, 0.054, 0.55, 5.8], "900 K": [0.0058, 0.058, 0.58, 6.0]}}, "fermi_level_below_the_valence_band_top_eV": {"300 K": [-0.15, -0.09, -0.03, 0.05], "600 K": [-0.36, -0.24, -0.12, 0.01], "900 K": [-0.59, -0.41, -0.23, -0.04]}, "conductivity_mass_in_electron_masses": {"300 K": [4.1, 4.1, 4.1, 4.1], "600 K": [4.2, 4.1, 4.2, 4.2], "900 K": [4.3, 4.3, 4.3, 4.3]}, "seebeck_mass_in_electron_masses": {"300 K": [5.6, 5.6, 5.6, 5.7], "600 K": [6.2, 6.2, 6.2, 6.4], "900 K": [6.3, 6.3, 6.3, 6.3]}, "highest_power_factor_over_relaxation_time_1e10_W_per_m_K2_s": {"300 K": 14, "600 K": 37, "900 K": 52}, "doping_at_that_power_factor_per_cm3": {"300 K": 1e+21, "600 K": 1e+21, "900 K": 1e+21}, "seebeck_coefficient_at_that_power_factor_microvolt_per_K": {"300 K": 142, "600 K": 234, "900 K": 281}, "gap_of_these_bands_eV": 3.32}, "ground_state": {"method": "r²SCAN", "program": "our DFT code", "energy_above_hull_meV_per_atom": 0, "magnetic_order_without_4f_moments": "none"}, "notes_on_the_results": {"notes": ["The bands have a gap of 3.32 eV, against a gap of 3.32 eV without spin–orbit coupling. The 4f electrons of Er are held in the core. That leaves out their moments, which would scatter the carriers, and their levels, which may lie in the gap and trap them.", "Within 0.3 eV of their top, the valence bands have maxima at Γ (one valley), at a point near k = (0, 0, 0.38) (2 valleys, 0.15 eV lower), at the zone-boundary point k = (0.5, 0, 0.5) (4 valleys, 0.16 eV lower) and at a point near k = (0, 0, 0.4) (2 valleys, 0.19 eV lower). Here k is in the reciprocal axes of the conventional cell. Valleys with a barrier of under 15 meV between them count as one.", "The highest power factor is sought among the dopings of 10¹⁷ to 10²¹ per cm³ that give the coefficient the carriers' own sign, and leave the Fermi level within 0.5 eV of the gap. At 300, 600 and 900 K it is still rising at one of those limits."]}, "run_times": {"this_property": ["VASP, r²SCAN single point, 2 runs (12 atoms): 41 s (3×3×3 k-mesh, light settings) and 1.9 min (5×5×5 k-mesh) on 4 vCPUs (AMD EPYC).", "VASP, r²SCAN single point with band energies (12 atoms, 4×4×4 k-mesh, bands at 79 k-points): 6.7 min on 4 vCPUs (AMD EPYC).", "VASP, r²SCAN+SOC single point with band energies, 2 runs (12 atoms, 4×4×4 k-mesh): 14 min (bands at 36 k-points) and 15 min (bands at 104 k-points) on 16 vCPUs (Intel Xeon).", "BoltzTraP2, band interpolation and Boltzmann transport (12 atoms, 24 bands, 112 irreducible k-points): 6 s on 4 vCPUs (AMD EPYC).", "BoltzTraP2, band interpolation and search for valleys (12 atoms, 24 bands, 112 irreducible k-points): 2 s on 4 vCPUs (AMD EPYC).", "Together these used 8.3 vCPU-hours."]}}